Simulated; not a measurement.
{"formula": "SrLaSe2", "space_group": "R-3m", "property": "Bader charges", "method": {"name": "r²SCAN+rVV10, with Bader's analysis of the density", "program": "our DFT code", "known_error": "In our tests on over 100 crystals, our DFT code's and VASP's mean charges of an element differed by 0.01 e in the median, and by about 0.3 e at most, in perchlorates, where our DFT code's match a calculation with all the electrons."}, "notes": ["A Bader charge is not an oxidation state: in a salt it's usually smaller, and in an alloy it also counts how the atoms share the space.", "Our own script averages the atoms' charges, and gives any maximum of the density on a bond between two like atoms of a non-metal or metalloid to those atoms.", "Electrons between the atoms, as in an electride, count as an atom's unless the density has a maximum there."], "values": {"mean_charges_e": {"Sr": 1.43, "La": 1.61, "Se": -1.52}, "mean_basin_volumes_Å3": {"Sr": 19.2, "La": 23.8, "Se": 36.5}}, "structure": {"cell": {"a": 4.317, "c": 21.56}, "sites": [["Sr", "3a", 0, 0, 0], ["La", "3b", 0, 0, 0.5], ["Se", "6c", 0, 0, 0.2491]], "relaxed_in": "r²SCAN+rVV10", "starting_structure": "a calculated one from the Alexandria database"}, "ground_state": {"method": "r²SCAN+rVV10", "program": "our DFT code", "energy_above_hull_meV_per_atom": 48, "magnetic_order": "none"}, "run_times": {"this_property": ["Our DFT code, r²SCAN+rVV10 single point with Bader charges (4 atoms, 2,048 k-points): 34 s on 4 vCPUs (Intel Xeon)."]}}